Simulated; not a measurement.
{"formula": "NiTi4(PO4)6", "space_group": "R-3", "property": "magnetic ground state among collinear orders", "method": {"name": "r²SCAN+U (U = 2.4 eV on Ni and 1.4 eV on Ti)", "program": "dft", "known_error": "On oxides and halides with a U in our tests, it told rightly whether a magnet has a net moment or is an antiferromagnet in 158 of 184, missed measured ordered moments by 0.3 μB on average, and gave an order to 10 of 11 that really have none. Its competing phases and elements may have used one too. Put on one zero, their energies agreed within 0.13 meV per atom in nine of ten, but about one magnetic run in fifty ended in another state."}, "notes": ["The moments are spins alone, and a site's is that within a sphere whose radius is about 0.4 of its atom's shortest bond.", "In our tests on oxides of divalent Mn or Ni, the gap in r²SCAN with a U was mostly too narrow, by up to 1.8 eV."], "caution": "Some of these results are doubtful; see the notes after them.", "structure": {"cell": {"a": 8.578, "c": 20.483}, "sites": [["Ni", "3a", 0, 0, 0], ["Ti", "6c", 0, 0, 0.1456], ["Ti", "6c", 0, 0, 0.3692], ["P", "18f", 0.0084, 0.2927, 0.7458], ["O", "18f", 0.0072, 0.1901, 0.6859], ["O", "18f", 0.0136, 0.1931, 0.8079], ["O", "18f", 0.0298, 0.8454, 0.9246], ["O", "18f", 0.0189, 0.1958, 0.4196]], "relaxed_in": "r²SCAN+U (U = 2.4 eV on Ni and 1.4 eV on Ti)", "starting_structure": "a calculated one from the Open Quantum Materials Database"}, "values": {"magnetic_order": "ferromagnetic", "kind_of_order_is_decided_in_this_method": false, "net_moment_μB_per_formula_unit": 2.0, "magnetisation_T": 0.054, "site_moments_μB": {"Ni": 1.76}, "list_of_orders": [{"order": "spins opposed in all of the Ni–Ni pairs at 8.43 Å", "energy_meV_per_magnetic_atom": -0.1}, {"order": "spins opposed in 2/3 of the Ni–Ni pairs at 8.43 Å", "energy_meV_per_magnetic_atom": -0.1}, {"order": "spins opposed in 1/3 of the Ni–Ni pairs at 8.43 Å", "energy_meV_per_magnetic_atom": 0.0}, {"order": "parallel spins", "energy_meV_per_magnetic_atom": 0}]}, "ground_state": {"method": "r²SCAN+U", "program": "dft", "energy_above_hull_meV_per_atom": 2}, "notes_on_the_results": {"notes": ["By their coarse meshes of k-points, the list's energies can be several meV off.", "The magnetic order is undecided, since the lowest states are too close to rank with confidence. One of them has opposed spins and no net moment, and the values are for another. The spins lie 8.4 Å or more apart and hardly couple, so they would be paramagnetic at all but the lowest temperatures.", "No state is clearly lower than this one, of those found from five collinear starts. The list's distances and energies, per Ni, are from rougher runs with fewer k-points, on the structure relaxed from parallel spins. With the full k-points, and relaxed only where that promised a gain, the best other state lies 0.1 meV per Ni lower. That is so slight that parallel spins are shown by convention. The list leaves out the state without moments, which lies at +2941."]}}